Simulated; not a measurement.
{"subject": "Segregation of Ru to the coincidence interface of Mo(110) with TiN(001)", "series": ["Guests at the coincidence interface of Mo(110) with TiN(001), in which the guest changes", "Ru at the interfaces of Mo (bcc), in which the other material or the faces that meet changes"], "method": "Plane-wave PAW r²SCAN, at a cutoff of 510 eV, with no spin–orbit coupling, zero-point energy or entropy. The periodic cell has 150 sites and one guest for every 0.84 nm² of the interface, 8.2 Å from its images. Its size is fixed, and its second interface, whose atoms are held, is 13.4 Å away across the Mo. The learned potential PET-MAD proposed forms at the interface from 26 starts. r²SCAN relaxed 10 of those forms, mostly the likeliest to be lowest. The perfect crystal, in a cell of 128 sites, was searched likewise. The starts had the guest both on sites and in holes, and an atom that it replaces goes to the perfect crystal. A guest beside a vacancy wasn't tried, and a large one may lie lower there. Nor was it tried on the sites of the TiN or inside that, where it may lie lower. Relaxations ran to 0.015 eV/Å, looser than the program's default, on 5 k-points with a Gaussian smearing of 0.25 eV. Each energy is a single point on 30 k-points, at a smearing of 0.15 eV, with a search for lower electronic states, extrapolated to no smearing. In those the program solves a few k-points and interpolates to the rest, which isn't its default, and the search's trials take a coarser mesh. The other cells' meshes are about as dense. The other methods are such single points on r²SCAN's lowest structures, scaled to their own volume of Mo: PBEsol (480 eV, lengths × 0.9932) and RPBE (480 eV, lengths × 1.008). Neighbours are an element's atoms up to 1.25 times as far as its nearest. A segregation energy is a form's energy less that of the guest's lowest form in the perfect crystal, so a negative one means that the interface binds it. Whether the guest would dissolve or precipitate isn't tested.", "known_errors": "In our tests on 6 cases at interfaces, twice the area moved the lowest segregation energy by 0.04 eV on average (8% of the mean size, and at most 0.11 eV), and the change in the work of separation by 0.07 eV on average (8% of the mean size, and at most 0.18 eV). Harder searches on other potentials found a form over 0.05 eV lower, in the bulk or at the interface, in none of 20 random cases, and on the faces in 4 of 20. None of those tests had a compound wire or SiO2. ", "lab_check": "Too few measurements could be compared to pass or fail our segregation energies at interfaces. Against the only one, a loosely measured enthalpy at Al's interface with Al₂O₃, r²SCAN bound the guest too weakly, by 57% of the measured size.", "clean_interface": {"method": "r²SCAN", "surface_cells_of_wire_and_partner": [12, 10], "angle_between_their_shortest_lattice_vectors_deg": 26.2, "wire_strain_percent": 0, "partner_principal_strains_percent": [-1.9, -4.1], "wire_thickness_A": 13.4, "partner_thickness_A": 8.8, "wire_atoms_in_a_full_layer": 12, "wire_atoms_added_at_the_interface": -2, "wires_outer_layers": [{"atoms": 10, "spacing_from_the_partners_first_layer_A": 2.15}], "pairs_across_the_interface": {"Mo-N": {"shortest_A": 2.19, "within_2.7_A": {"pairs_per_nm2": 11.9, "mean_A": 2.21}}, "Mo-Ti": {"shortest_A": 2.7, "within_3.77_A": {"pairs_per_nm2": 47.5, "mean_A": 2.96}}}, "parted_face": "The faces keep the interface's own arrangement or number of atoms, so they aren't both perfect.", "work_of_adhesion_against_a_perfect_face_J_m2": 2.2, "work_of_parting_one_layer_within_the_wire_J_m2": 5.0, "found_by": "learned potentials' searches over translations and the number of the wire's atoms, with the lowest forms relaxed in r²SCAN. The orientation and termination were chosen, and the interface was kept sharp."}, "in_the_perfect_crystal": [{"form": "in place of Mo", "r²SCAN": {"site_without_the_guest": {"neighbours": "14 Mo at a mean 2.91 Å", "Voronoi_volume_A3": 15.6}, "guest_to_neighbours_A": {"Mo": [2.74, 2.74, 2.74, 2.74, 2.74, 2.74, 2.74, 2.74, 3.12, 3.12, 3.12, 3.12, 3.12, 3.12]}, "guest_Voronoi_volume_A3": 15.7, "largest_move_of_the_host_A": 0.03, "guest_Bader_charge_e": -0.86}}], "at_the_interface": [{"form": "in place of Mo, 1.1 Å from the plane", "such_places_per_nm2": 2.37, "r²SCAN": {"site_without_the_guest": {"neighbours": "1 N at a mean 2.19 Å, 7 Mo at a mean 2.89 Å and 4 Ti at a mean 2.94 Å", "Voronoi_volume_A3": 16.6}, "guest_to_neighbours_A": {"N": [2.1], "Mo": [2.61, 2.67, 2.89, 2.9, 2.95, 3.13, 3.14], "Ti": [2.72, 2.82, 2.89, 2.93]}, "guest_Voronoi_volume_A3": 16.2, "largest_move_of_the_host_A": 0.11, "guest_Bader_charge_e": -0.73, "segregation_energy_eV": -0.84}}, {"form": "in place of Mo, 1.0 Å from the plane", "such_places_per_nm2": 2.37, "r²SCAN": {"site_without_the_guest": {"neighbours": "1 N at a mean 2.20 Å, 6 Mo at a mean 2.77 Å and 4 Ti at a mean 2.95 Å", "Voronoi_volume_A3": 15.9}, "guest_to_neighbours_A": {"N": [2.12], "Mo": [2.58, 2.61, 2.64, 2.83, 3.01, 3.11, 3.14], "Ti": [2.73, 2.83, 2.85, 3.05]}, "guest_Voronoi_volume_A3": 15.6, "largest_move_of_the_host_A": 0.2, "guest_Bader_charge_e": -0.74, "segregation_energy_eV": -0.69}}, {"form": "in place of Mo, 1.0 Å from the plane", "such_places_per_nm2": 2.37, "r²SCAN": {"site_without_the_guest": {"neighbours": "1 N at a mean 2.22 Å, 7 Mo at a mean 2.87 Å and 4 Ti at a mean 2.95 Å", "Voronoi_volume_A3": 16.0}, "guest_to_neighbours_A": {"N": [2.19], "Mo": [2.51, 2.71, 2.91, 2.94, 2.95, 3.01, 3.09], "Ti": [2.62, 2.78, 3.09, 3.2]}, "guest_Voronoi_volume_A3": 15.8, "largest_move_of_the_host_A": 0.09, "guest_Bader_charge_e": -0.67, "segregation_energy_eV": -0.67}}, {"form": "in place of Mo, 1.1 Å from the plane (the roomiest site)", "such_places_per_nm2": 2.37, "r²SCAN": {"site_without_the_guest": {"Voronoi_volume_A3": 17.2}, "guest_to_neighbours_A": {"N": [2.13], "Mo": [2.68, 2.77, 2.83, 2.86, 3.14, 3.14, 3.18], "Ti": [2.72, 2.81, 2.95, 3.0]}, "guest_Voronoi_volume_A3": 16.9, "largest_move_of_the_host_A": 0.11, "guest_Bader_charge_e": -0.69, "segregation_energy_eV": -0.66}}, {"form": "in place of Mo, 3.2 Å from the plane", "such_places_per_nm2": 2.37, "r²SCAN": {"site_without_the_guest": {"neighbours": "12 Mo at a mean 2.88 Å", "Voronoi_volume_A3": 16.6}, "guest_to_neighbours_A": {"Mo": [2.62, 2.65, 2.67, 2.7, 2.74, 2.74, 2.74, 2.76, 3.08, 3.1, 3.11, 3.22]}, "guest_Voronoi_volume_A3": 16.0, "largest_move_of_the_host_A": 0.15, "guest_Bader_charge_e": -0.8, "segregation_energy_eV": -0.61}}, {"form": "in place of Mo, 3.3 Å from the plane", "such_places_per_nm2": 2.37, "r²SCAN": {"site_without_the_guest": {"neighbours": "13 Mo at a mean 2.89 Å", "Voronoi_volume_A3": 15.9}, "guest_to_neighbours_A": {"Mo": [2.55, 2.61, 2.67, 2.7, 2.74, 2.76, 2.82, 2.95, 3.06, 3.08, 3.12, 3.13, 3.17]}, "guest_Voronoi_volume_A3": 15.6, "largest_move_of_the_host_A": 0.09, "guest_Bader_charge_e": -0.87, "segregation_energy_eV": -0.6}}, {"form": "in place of Mo, 3.3 Å from the plane (the tightest site)", "such_places_per_nm2": 2.37, "r²SCAN": {"site_without_the_guest": {"neighbours": "12 Mo at a mean 2.86 Å", "Voronoi_volume_A3": 15.7}, "guest_to_neighbours_A": {"Mo": [2.52, 2.58, 2.69, 2.7, 2.75, 2.76, 2.81, 2.93, 3.05, 3.07, 3.11, 3.12]}, "guest_Voronoi_volume_A3": 15.5, "largest_move_of_the_host_A": 0.22, "guest_Bader_charge_e": -0.91, "segregation_energy_eV": -0.49}}], "lowest_form": {"segregation_energy_eV": {"r²SCAN": -0.84, "PBEsol": -0.77, "RPBE": -0.8}, "agreement": "The methods agree on the sign. In r²SCAN, PBEsol and RPBE the interface binds the guest. They span 0.07 eV, or 8% of the largest."}, "cohesion": {"method": "The cell is parted between its two materials by 13 Å of vacuum, with a dipole correction, and relaxed. The change in the work of separation is the guest's energy on the faces less that in its lowest form at the interface (Rice and Wang's measure), so a positive one strengthens it and a negative one embrittles it. This is ideal brittle parting, with no plasticity, and it matters only as far as the guest gathers there. r²SCAN relaxed 4 of the potential's forms on the faces. Some places that would also draw an added Mo atom out of the perfect crystal aren't counted for an added guest. The two materials stay joined at the cell's second interface.", "lab_check": "This sort missed its lab check, of the sign of a guest's effect on adhesion. With the guest in the lowest form that counted on either face, r²SCAN (in some cases r²SCAN+rVV10) had the right sign in 12 of 13 cases where it lowers a measured adhesion, and in 6 of 11 where it raises one (3 of 11 before we found values on oxides' faces unsound, and stopped counting them). With the guest kept on the wire's face those were 9 of 13 and 9 of 11. Most of the measurements are loose, and a bare face can be far more reactive than a real one.", "doubts": ["Some of these results are doubtful; see the notes after them."], "with_the_guest_on_the_face_of_the_wire": {"form": "in place of Mo, in the outermost plane of the face of Mo", "r²SCAN": {"site_without_the_guest": {"neighbours": "5 Mo at a mean 2.63 Å"}, "guest_to_neighbours_A": {"Mo": [2.37, 2.61, 2.62, 2.7, 2.73]}, "largest_move_of_the_host_A": 0.1, "guest_Bader_charge_e": -0.69, "change_in_work_function_eV": 0.06, "segregation_energy_eV": -1.11}, "change_in_work_of_separation_eV_per_guest": {"r²SCAN": -0.27, "PBEsol": -0.23, "RPBE": -0.26}, "at_this_coverage": {"r²SCAN": {"J_m2": -0.05, "percent_of_the_clean_work": -1.7}}, "agreement": "The methods agree on the sign. In r²SCAN, PBEsol and RPBE it lowers the work of separation of the interface. They span 0.04 eV, or 15% of the largest."}, "with_the_guest_on_the_face_of_the_other_material": {"form": "added, 1.7 Å beyond the outermost plane of the face of TiN", "r²SCAN": {"guest_to_neighbours_A": {"N": [1.95], "Ti": [2.32, 2.68, 2.83]}, "largest_move_of_the_host_A": 0.28, "guest_Bader_charge_e": -0.5, "change_in_work_function_eV": 0.13, "segregation_energy_eV": 2.55}, "change_in_work_of_separation_eV_per_guest": {"r²SCAN": 3.39, "PBEsol": 3.7, "RPBE": 3.29}, "at_this_coverage": {"r²SCAN": {"J_m2": 0.64, "percent_of_the_clean_work": 21.7}}, "agreement": "The methods agree on the sign. In r²SCAN, PBEsol and RPBE it raises the work of this parting, which isn't the easiest. They span 0.41 eV, or 11% of the largest."}, "notes_on_the_results": {"doubts": ["So its faces are metastable, and the value of a guest that disturbs them is unsure by up to about 1.6 eV."]}}, "structure": {"about": "The lowest form at the interface, relaxed in r²SCAN, in Å, from the guest outwards. The interface is normal to z.", "cell": [[8.186, 0.0, 0.0], [1.819, 10.29, 0.0], [0.0, 0.0, 22.202]], "atoms": "Ru 0.00 0.00 0.00; N -0.11 0.04 2.10; Mo -1.07 0.78 -2.24; Mo -1.82 -1.94 -0.07; Ti 1.92 0.02 1.92; Ti -0.16 2.09 1.89; Ti -0.07 -2.03 2.05; Mo 1.65 0.75 -2.26; Mo -0.14 -1.80 -2.27; Ti -2.17 0.03 1.98; Mo 1.74 -2.38 -0.07; Mo 2.17 2.25 -0.21; Mo -2.46 1.94 -0.17; N 1.89 2.08 1.99; N 1.96 -2.03 2.11; N -2.11 -2.01 2.12; N -2.22 2.08 2.02; Mo 3.86 -0.38 -0.13; Mo 2.63 -1.76 -2.34; Mo -0.32 -4.15 -0.06; Mo -0.52 4.13 -0.12; Mo -2.93 -1.80 -2.37; Ti -0.11 0.04 4.17; Mo 0.80 3.42 -2.29; N 3.96 0.02 2.05; Mo -3.79 0.82 -2.33; Mo -1.94 3.37 -2.34; N 1.93 0.03 4.16; N -0.16 2.09 4.09; Mo 0.76 -0.50 -4.51; N -0.03 -4.11 2.10; N -0.22 4.13 2.06; N -0.07 -2.03 4.21; N -2.17 0.03 4.14; Ti 3.93 2.09 1.94; Ti 1.83 4.14 1.97; Mo -1.95 -0.49 -4.55; Mo -0.14 2.07 -4.54; Ti 2.02 -4.08 2.04; Ti 1.89 2.09 4.13; Mo 0.84 -4.33 -2.36; Ti -2.08 -4.07 2.06; Ti 1.97 -2.03 4.21; Ti -4.17 -2.01 2.06; Ti -2.11 -2.01 4.21; Ti -2.21 2.08 4.13; Ti -2.26 4.16 1.97; Mo -1.95 -4.32 -2.30; Mo 3.49 3.33 -2.33; Mo -3.88 -3.69 -0.05; Mo -1.05 -3.06 -4.54; Mo 2.57 2.08 -4.54; Mo 1.67 -3.06 -4.55; Ti 3.96 0.03 4.15; Mo 3.48 -0.49 -4.55; Mo -2.87 2.08 -4.54; Ti -0.21 4.13 4.15; Ti -0.03 -4.10 4.19; N 3.89 4.16 2.04; N 3.93 2.09 4.13; Mo 4.10 4.54 -0.15; N 1.84 4.14 4.13; N -4.11 -4.06 2.12; N 2.02 -4.08 4.20; N -2.07 -4.09 4.21; N -4.17 -2.03 4.21; N -2.26 4.15 4.16; N -0.11 0.03 6.31; Mo -1.05 4.66 -4.54; Ti -0.16 2.09 6.29; Ti 1.94 0.04 6.37; Mo -3.77 -3.06 -4.56; Ti -2.17 0.04 6.31; Ti -0.06 -2.02 6.39; Mo 1.67 4.65 -4.56; Mo -4.70 -4.39 -2.34; Mo -1.05 0.79 -6.77; N 1.89 2.09 6.30; N 1.98 -2.02 6.38; N -2.21 2.09 6.30; N -2.12 -2.03 6.35; Mo -0.16 -1.77 -6.78; Mo 1.65 0.80 -6.77; Ti 3.89 4.15 4.15; Ti -4.11 -4.08 4.21; Mo 2.58 -1.77 -6.77; N 3.97 0.04 6.34; N -0.21 4.14 6.31; N -0.02 -4.09 6.35; Mo -2.87 -1.78 -6.77; Mo 0.76 3.37 -6.78; Ti 3.93 2.09 6.34; Ti 1.85 4.13 6.31; Mo -3.77 0.80 -6.76; Mo -1.95 3.36 -6.78; Ti 2.03 -4.10 6.36; Ti -2.08 -4.09 6.39; Mo 4.41 4.65 -4.56; Ti -4.17 -2.02 6.37; Ti -2.26 4.14 6.36; Mo 0.75 -4.35 -6.78; Mo -1.96 -4.35 -6.78; Mo 3.48 3.37 -6.76; Ti -0.10 0.08 8.44; N 3.89 4.14 6.34; N -0.16 2.09 8.31; N -4.12 -4.09 6.38; N -2.15 0.03 8.37; N 1.91 0.08 8.53; N -0.08 -2.00 8.56; Ti 1.92 2.14 8.48; Ti -2.09 -2.01 8.48; Ti 1.94 -2.06 8.54; Ti -2.24 2.03 8.48; Mo 0.76 -0.51 -9.02; Mo -1.94 -0.49 -9.04; Mo -0.15 2.08 -9.07; Mo -4.70 -4.35 -6.77; Ti -0.21 4.09 8.44; Ti -0.04 -4.11 8.48; Ti 3.95 -0.02 8.58; N 1.84 4.14 8.37; Mo 2.57 2.04 -8.98; N 3.94 2.09 8.49; Mo -1.06 -3.06 -9.04; Mo 3.48 -0.46 -8.96; Mo 1.63 -3.05 -8.98; Mo -2.87 2.12 -8.97; N 2.02 -4.10 8.57; N -2.23 4.09 8.53; N -2.06 -4.12 8.56; N -4.15 -2.02 8.57; Mo -3.76 -3.07 -8.99; Mo -1.07 4.68 -9.02; Mo 1.64 4.66 -9.04; Ti -4.07 -4.06 8.54; Ti 3.93 4.19 8.58; Mo -0.15 -1.83 10.77; Mo 4.40 4.63 -8.96; Mo 1.64 0.69 10.88; Mo -1.09 0.81 11.04; Mo 2.64 -1.76 -11.07; Mo 0.78 3.37 11.04; Mo -2.96 -1.76 11.06; Mo -1.95 3.49 10.88; Mo -3.74 0.87 11.08; Mo -1.98 -4.28 10.77; Mo 0.82 -4.35 11.06; Mo 3.43 3.30 11.08; Mo -4.77 -4.36 -11.07"}, "run_times": ["relaxations with the learned potential PET-MAD, which propose the guest's sites, 3 runs (128 to 150 atoms): 114 to 343 s each on 16 vCPUs (AMD EPYC, Intel Xeon).", "r²SCAN relaxation, 17 runs (128 to 151 atoms): 151 to 1,482 s each on 8 vCPUs (AMD EPYC, Intel Xeon).", "r²SCAN single point, with a search for lower electronic states, in the DFT code, 2 runs (128 to 150 atoms): 35 to 75 s each on one H200.", "r²SCAN single point, with a search for lower electronic states, in the DFT code, 2 runs (128 to 150 atoms): 690 to 787 s each on 16 vCPUs (AMD EPYC).", "PBEsol stresses of the perfect crystal, for its lattice, in the DFT code (1 atoms): 5 s on 16 vCPUs (AMD EPYC).", "PBEsol single point, with a search for lower electronic states, in the DFT code, 2 runs (128 atoms): 269 to 272 s each on 16 vCPUs (AMD EPYC).", "RPBE stresses of the perfect crystal, for its lattice, in the DFT code (1 atoms): 4 s on 16 vCPUs (AMD EPYC).", "RPBE single point, with a search for lower electronic states, in the DFT code, 2 runs (128 atoms): 164 to 766 s each on 16 vCPUs (AMD EPYC, Intel Xeon).", "r²SCAN single point, with a search for lower electronic states, in the DFT code, 10 runs (150 to 151 atoms): 42 to 113 s each on one H100.", "PBEsol single point, with a search for lower electronic states, in the DFT code, 4 runs (150 to 151 atoms): 27 to 45 s each on one H100.", "PBEsol single point, with a search for lower electronic states, in the DFT code, 2 runs (150 atoms): 24 to 35 s each on one H200.", "RPBE single point, with a search for lower electronic states, in the DFT code, 4 runs (150 to 151 atoms): 32 to 48 s each on one H100.", "RPBE single point, with a search for lower electronic states, in the DFT code, 2 runs (150 atoms): 24 to 41 s each on one H200.", "r²SCAN relaxation (150 atoms): 21 s on one H200.", "r²SCAN relaxation, 6 runs (150 to 151 atoms): 18 to 36 s each on one H100."]}